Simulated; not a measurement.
{"formula": "TiMnCo", "space_group": "Imma", "property": "orbital make-up of the electronic states", "method": {"name": "r²SCAN, with Löwdin's projections of the states", "program": "our DFT code", "known_error": "In our tests on 61 crystals, our DFT code and VASP agreed within 0.05 eV on a centre and 1 point on a share nine times in ten, but another choice of orbitals often changes a share by 10 to 60% of itself, and typically moves a centre by 0.1 eV, or by 0.3 for an early metal's d and 0.7 for a metal's p."}, "notes": ["Our DFT code projects the states on free atoms' orbitals, made orthogonal by Löwdin's method, and our own script averages over energy, so counts and shares are approximate.", "A shell's centre is the mean energy of the middle 80% of its filled states, over all its element's atoms, and its marks are the means around their 10% and 90% points. Its count includes its share of the bonds, so a formally empty shell has one too.", "Energies are from the Fermi level, and states are counted down to −12 eV, or −17 for Ti 3d. A shell may have gaps between its marks, so its centre is a mean and needn't be a level. Weight in a distant band can pull a mark far out, and the centre too.", "Densities of states are of both spins, and are converged to about 5%, except beside narrow peaks and in dips. Those at the Fermi level are averaged over about 0.1 eV, so beside a steep edge they take in its tail.", "The rest of the states lies in shells that aren't named, such as most elements' outer s, or in no orbital, as between the atoms. Most metals' empty p shells aren't projected on, so their neighbours' counts and shares take in part of that weight.", "The remaining notes are on the crystal's structure and ground state.", "r²SCAN puts the magnetic metals Cr, Fe and Co too low in energy beside many of their compounds, so one that has been made can seem unstable, most of all where that element is among its competing phases.", "r²SCAN can give a metal moments that are too large, or that the real one lacks, and can choose the wrong order."], "values": {"filled_shells": {"Ti 3d": {"electrons_per_atom": 2.9, "centre_eV": -1.94, "lower_mark_eV": -4.0, "upper_mark_eV": -0.5}, "Mn 3d": {"electrons_per_atom": 5.8, "centre_eV": -2.45, "lower_mark_eV": -4.2, "upper_mark_eV": -0.9}, "Co 3d": {"electrons_per_atom": 7.8, "centre_eV": -2.59, "lower_mark_eV": -4.2, "upper_mark_eV": -1.1}}, "states_at_the_fermi_level_per_eV_per_atom": 0.54, "mean_states_per_eV_per_atom_in_ranges_from_the_fermi_level": {"−1.5 to 0 eV": 0.96, "−0.3 to 0 eV": 0.56, "0 to 0.3 eV": 0.74, "0 to 1.5 eV": 1.15}, "shares_at_the_fermi_level_percent": {"Ti 3d": 34, "Co 3d": 29, "Mn 3d": 19, "the rest": 19}, "states_at_the_fermi_level_per_eV_per_atom_of_its_element": {"Ti 3d": 0.55, "Mn 3d": 0.3, "Co 3d": 0.47}}, "structure": {"cell": {"a": 5.088, "b": 4.806, "c": 6.641}, "sites": [["Ti", "4e", 0, 0.25, 0.6335], ["Mn", "4c", 0.25, 0.25, 0.25], ["Co", "4a", 0, 0, 0]], "relaxed_in": "r²SCAN", "starting_structure": "a calculated one from the Alexandria database"}, "ground_state": {"method": "r²SCAN", "program": "our DFT code", "energy_above_hull_meV_per_atom": 53, "magnetic_order": "ferrimagnetic"}, "notes_on_the_results": {"notes": ["Within 1.5 eV of the Fermi level the density of states, per eV and atom and averaged over about 0.1 eV, is highest (1.85) at +1.35 eV. Within 1.5 eV of the Fermi level it is lowest (0.52) at −0.05 eV."]}, "run_times": {"this_property": ["Our DFT code, r²SCAN single point with density of states (6 atoms, 10×10×10 k-mesh, 19×19×19 k-mesh for the density of states, spin-polarised): 56 s on 16 vCPUs (AMD EPYC)."]}}